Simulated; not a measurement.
{"formula": "Zr3Al3C5", "space_group": "P6_3/mmc", "property": "relaxed structure and formation energy", "method": {"name": "r²SCAN", "program": "dft", "known_error": "On alloys and other crystals with few anions or none in our tests, it missed measured formation enthalpies by 0.05 eV per atom and volumes by 1.5% on average. Its competing phases and elements may have used one too. Put on one zero, their energies agreed within 0.13 meV per atom in nine of ten, but about one magnetic run in fifty ended in another state."}, "notes": ["A learned potential took the relaxation's first steps, and DFT finished it. No distortion of lower symmetry was looked for, except any that an order of spins or orbitals brings, so the crystal may be unstable against one.", "The hull is built from a list of measured and predicted phases of these elements, in the same method. Most of those were relaxed by a learned potential and then loosely by DFT, which in a few left the potential's cell as it was.", "In our tests the cohesive energies of 22 transition metals missed by 0.4 eV per atom on average, and a compound carries its elements' errors in proportion.", "The states at the Fermi level are averaged over about 0.1 eV.", "A label such as Zr1 counts that element's sites, in the structure's order.", "The formation energy is relative to ω-Zr (lower in r²SCAN than its usual form), fcc Al and graphite.", "Our list of phases has no other structure of this formula, so none was compared."], "structure": {"cell": {"a": 3.348, "c": 27.638}, "sites": [["Zr", "2a", 0, 0, 0], ["Zr", "4f", "1/3", "2/3", 0.5955], ["Al", "2b", 0, 0, 0.25], ["Al", "4f", "1/3", "2/3", 0.1774], ["C", "2c", "1/3", "2/3", 0.25], ["C", "4e", 0, 0, 0.1525], ["C", "4f", "1/3", "2/3", 0.0502]], "relaxed_in": "r²SCAN", "before_relaxation": {"source": "a calculated one from the Materials Project", "space_group": "P6_3/mmc", "cell": {"a": 3.347, "c": 27.622}, "sites": [["Zr", "2a", 0, 0, 0], ["Zr", "4f", "1/3", "2/3", 0.5956], ["Al", "2b", 0, 0, 0.25], ["Al", "4f", "1/3", "2/3", 0.1774], ["C", "2c", "1/3", "2/3", 0.25], ["C", "4e", 0, 0, 0.1526], ["C", "4f", "1/3", "2/3", 0.0502]]}}, "values": {"formation_energy_eV_per_atom": -0.689, "energy_above_hull_meV_per_atom": 0, "cohesive_energy_eV_per_atom": 6.68, "band_gap_eV": 0.0, "states_at_fermi_level_per_eV_per_atom": 0.08, "unenhanced_sommerfeld_coefficient_mJ_per_K2_per_mol_of_atoms": 0.2, "density_g_per_cm3": 5.13, "volume_Å3_per_atom": 12.2, "magnetic_order": "none", "dimensions_of_bonding": 3, "is_polar": false, "nearest_neighbours_Å": {"Al–C": 1.93, "Zr–C": 2.3}, "neighbours": {"Zr1": "6 C at 2.38 Å and 12 Zr (6 at 3.27 and 6 at 3.35 Å) [ZrC₆ octahedron]", "Zr2": "6 C (3 at 2.30 and 3 at 2.49 Å), 3 Al at 2.98 Å and 9 Zr (3 at 3.27 and 6 at 3.35 Å) [ZrC₆ octahedron, angles 84 to 93°]", "Al1": "5 C (3 at 1.93 and 2 at 2.70 Å) [AlC₃ trigonal plane]", "Al2": "4 C (1 at 2.01 and 3 at 2.05 Å), 3 Al at 2.79 Å and 3 Zr at 2.98 Å [AlC₄ tetrahedron]", "C1": "5 Al (3 at 1.93 and 2 at 2.01 Å)", "C2": "4 Al (3 at 2.05 and 1 at 2.70 Å) and 3 Zr at 2.49 Å", "C3": "6 Zr (3 at 2.30 and 3 at 2.38 Å)"}, "lowest_mixture_of_other_formulas": [{"formula": "Zr4Al3C6", "space_group": "P6_3/mmc", "share_of_atoms": 0.591, "formation_energy_eV_per_atom": -0.738, "structure_is_from": "the Materials Project"}, {"formula": "Zr2Al3C4", "space_group": "P6_3/mmc", "share_of_atoms": 0.409, "formation_energy_eV_per_atom": -0.609, "structure_is_from": "the Materials Project"}], "energy_above_that_mixture_meV_per_atom": -3}, "measured": ["Measured: band gap 0 eV (metallic, no gap).", "Measured: density 5.02 g/cm³ (ceramic)."], "notes_on_the_results": {"notes": ["Through its 6 C, Zr1 shares edges with 12 Zr, and corners with 6 Zr (Zr–C–Zr 177°). Through its 6 C, Zr2 shares edges with 9 Zr and 3 Al, and corners with 3 Zr (Zr–C–Zr 177°) and 6 Al. Through its 5 C, Al1 shares edges with 6 Al, and corners with 6 Zr and 6 Al (Al–C–Al 120°). Through its 4 C, Al2 shares edges with 3 Zr and 3 Al, and corners with 3 Zr and 7 Al (Al–C–Al 109 to 180°).", "The relaxed crystal is itself among the listed phases, one from the Materials Project, and the Materials Project or the COD lists a sample in its space group.", "No moments survive from a start with parallel spins."]}, "run_times": {"relaxation_and_ground_state": ["r²SCAN single point, 4 runs (22 atoms): from 11 s (49 k-points, spin-polarised) to 56 s (450 k-points) on 4 vCPUs, summing to 1.8 min.", "r²SCAN relaxation (22 atoms, 242 k-points, 5 steps): 9 s on 16 vCPUs (AMD EPYC).", "r²SCAN single point with band energies (22 atoms, 288 k-points, bands at 106 k-points): 33 s on 4 vCPUs (Intel Xeon 6975P-C).", "Together these used 12 vCPU-minutes."]}}